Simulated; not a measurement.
{"formula": "AgMg2AlTe4", "space_group": "I-42m", "property": "relaxed structure and formation energy", "method": {"name": "r²SCAN+rVV10", "program": "dft", "known_error": "On compounds with a large volume per atom in our tests, it missed measured formation enthalpies by 0.06 eV per atom and volumes by 1.7% on average. Its competing phases and elements may have used any of our builds. Put on one zero, their energies agreed within 0.13 meV per atom in nine of ten, but about one magnetic run in fifty ended in another state."}, "notes": ["A learned potential took the relaxation's first steps, and DFT finished it. No distortion of lower symmetry was looked for, except any that an order of spins or orbitals brings, so the crystal may be unstable against one.", "The values with spin–orbit coupling rest on a further run, with no atom moved. All the others leave it out.", "The hull is built from a list of measured and predicted phases of these elements, in the same method. Most of those were relaxed by a learned potential and then loosely by DFT, which in a few left the potential's cell as it was.", "In our tests the cohesive energies of 22 transition metals missed by 0.4 eV per atom on average, and a compound carries its elements' errors in proportion.", "The formation energy is relative to fcc Ag, hcp Mg, fcc Al and trigonal Te.", "Our list of phases has no other structure of this formula, so none was compared.", "r²SCAN+rVV10 puts Cu's and Ag's filled d levels too high, so such a compound's gap is typically 0.6 to 1.1 eV too narrow, and can close.", "With spin–orbit coupling a gap in r²SCAN+rVV10 is usually too narrow, so it needn't be nearer the real one than the gap without."], "structure": {"cell": {"a": 6.402, "c": 12.414}, "sites": [["Ag", "2a", 0, 0, 0], ["Mg", "4d", 0, 0.5, 0.25], ["Al", "2b", 0, 0, 0.5], ["Te", "8i", 0.2378, 0.2378, 0.3794]], "relaxed_in": "r²SCAN+rVV10", "before_relaxation": {"source": "a calculated one from the Alexandria database", "space_group": "I-42m", "cell": {"a": 6.477, "c": 12.568}, "sites": [["Ag", "2a", 0, 0, 0], ["Mg", "4d", 0, 0.5, 0.25], ["Al", "2b", 0, 0, 0.5], ["Te", "8i", 0.2379, 0.2379, 0.3796]]}}, "values": {"formation_energy_eV_per_atom": -0.707, "energy_above_hull_meV_per_atom": 6, "cohesive_energy_eV_per_atom": 3.28, "band_gap_eV": 2.31, "gap_is_direct": true, "least_direct_gap_eV": 2.31, "density_g_per_cm3": 4.53, "volume_Å3_per_atom": 31.8, "magnetic_order": "none", "formation_energy_with_spin_orbit_eV_per_atom": -0.698, "band_gap_with_spin_orbit_eV": 2.12, "least_direct_gap_with_spin_orbit_eV": 2.12, "dimensions_of_bonding": 3, "is_polar": false, "nearest_neighbours_Å": {"Al–Te": 2.62, "Mg–Te": 2.78, "Ag–Te": 2.81}, "neighbours": {"Ag": "4 Te at 2.81 Å [AgTe₄ tetrahedron, angles 107 to 116°]", "Mg": "4 Te at 2.78 Å [MgTe₄ tetrahedron]", "Al": "4 Te at 2.62 Å [AlTe₄ tetrahedron]", "Te": "1 Al at 2.62 Å, 2 Mg at 2.78 Å and 1 Ag at 2.81 Å"}, "lowest_mixture_of_other_formulas": [{"formula": "MgTe", "space_group": "P6_3mc", "share_of_atoms": 0.5, "formation_energy_eV_per_atom": -1.029, "structure_is_from": "the Materials Project"}, {"formula": "AgAlTe2", "space_group": "I-42d", "share_of_atoms": 0.5, "formation_energy_eV_per_atom": -0.398, "structure_is_from": "the Materials Project"}], "energy_above_that_mixture_meV_per_atom": 6}, "notes_on_the_results": {"notes": ["Through its 4 Te, Ag shares corners with 8 Mg and 4 Al. Through its 4 Te, Mg shares corners with 4 Ag, 4 Mg (Mg–Te–Mg 109°) and 4 Al. Through its 4 Te, Al shares corners with 4 Ag and 8 Mg.", "No moments survive from a start with parallel spins.", "The band gap is direct, at Γ."]}, "run_times": {"relaxation_and_ground_state": ["The learned potential PET-MAD, first guess at the structure, which DFT may not use (8 atoms): 12 s on 4 vCPUs (AMD EPYC).", "r²SCAN+rVV10 single point, 3 runs (8 atoms): from 6 s (3×3×3 k-mesh) to 10 s (32 k-points, spin-polarised) on 4 vCPUs, summing to 25 s.", "r²SCAN+rVV10 relaxation (8 atoms, 32 k-points, 4 steps): 4 s on one H100 GPU.", "r²SCAN+rVV10 single point with band energies (8 atoms, 36 k-points, bands at 39 k-points): 7 s on 16 vCPUs (AMD EPYC).", "r²SCAN+rVV10 single point with band energies (8 atoms, 36 k-points, bands at 3 k-points): 4 s on 4 vCPUs (AMD EPYC 9R05).", "r²SCAN+rVV10+SOC single point with band energies (8 atoms, 3×3×3 k-mesh, bands at 7 k-points): 18 s on 4 vCPUs (AMD EPYC).", "r²SCAN+rVV10+SOC single point with band energies (8 atoms, 3×3×3 k-mesh, with a search for the band edges over many further k-points): 7 s on 16 vCPUs (AMD EPYC).", "Together these used 7.7 vCPU-minutes and 4 s of an H100."]}}